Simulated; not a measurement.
{"formula": "Cs3PbMn2Cl9", "space_group": "P-3m1", "property": "effective masses", "method": {"name": "r²SCAN+U+rVV10 without spin–orbit coupling or phonons, as the bare bands' conductivity masses, averaged over each edge's carriers at 300 K", "program": "The DFT code and BoltzTraP2 26.3.1", "known_error": "We have no test on magnets, whose masses depend strongly on the functional and the U."}, "notes": ["A carrier's mass is the harmonic mean over directions.", "The distance to the next band is the least at one k-point, among the states within 0.1 eV of the edge.", "Spin–orbit coupling on its heavy atoms can change the masses markedly.", "The moments are held in their order, which a real crystal may have lost at 300 K. Another order, even of nearly the same energy, can halve or double a heavy mass.", "These masses can depend strongly on the U, and with the same U two codes differed by a quarter in one of our tests. Real carriers in such a crystal may hop as small polarons, which are left out.", "The remaining notes are on the crystal's structure and ground state.", "In our tests on five chlorides and bromides, the gap in r²SCAN with a U was up to 1.5 eV too narrow.", "With spin–orbit coupling a gap in r²SCAN+U+rVV10 is usually too narrow, so it needn't be nearer the real one than the gap without.", "r²SCAN+U+rVV10 can choose the wrong magnetic order, or give one to a crystal that really has none."], "caution": "The crystal's structure or ground state is in some doubt; see the notes after the results.", "structure": {"cell": {"a": 7.417, "c": 9.146}, "sites": [["Cs", "1a", 0, 0, 0], ["Cs", "2d", "1/3", "2/3", 0.3308], ["Pb", "1b", 0, 0, 0.5], ["Mn", "2d", "1/3", "2/3", 0.8475], ["Cl", "3e", 0.5, 0, 0], ["Cl", "6i", 0.1762, 0.8238, 0.6832]], "relaxed_in": "r²SCAN+U+rVV10 (U = 1.7 eV on Mn)", "starting_structure": "a calculated one from the Alexandria database"}, "values": {"electron_mass_mₑ": 0.83, "electron_masses_by_direction_mₑ": {"in the ab plane": 0.75, "along c": 1.1}, "electron_density_of_states_mass_mₑ": 1.0, "effective_density_of_conduction_states_at_300_K_per_cm3": 2.6e+19, "conduction_bottom_at": "A", "distance_to_the_next_conduction_band_of_its_spin_eV": 0.36, "hole_mass_mₑ": 1.6, "hole_masses_by_direction_mₑ": {"in the ab plane": 1.2, "along c": 9.1}, "hole_density_of_states_mass_mₑ": 2.7, "effective_density_of_valence_states_at_300_K_per_cm3": 1.1e+20, "valence_top_at": "K", "distance_to_the_next_valence_band_of_its_spin_eV": 0.56}, "ground_state": {"method": "r²SCAN+U+rVV10", "program": "dft", "energy_above_hull_meV_per_atom": 10, "magnetic_order": "antiferromagnetic"}, "notes_on_the_results": {"notes": ["The remaining notes are on the crystal's structure and ground state.", "In rougher runs, whose k-points may differ, another magnetic order lies only 1.5 meV per Mn above the one that is given, and has a gap in r²SCAN+U+rVV10 that is about 0.3 eV narrower."]}, "run_times": {"this_property": ["r²SCAN+U+rVV10 single point with band energies, 5 runs (15 atoms, 100 k-points, spin-polarised): from 27 s (bands at 24 k-points) to 2.2 min (bands at 320 k-points) on 16 vCPUs, summing to 6.7 min.", "BoltzTraP2, band interpolation and Boltzmann transport (15 atoms, 8 bands, 389 irreducible k-points): 5 s on 4 vCPUs (AMD EPYC).", "Together these used 1.8 vCPU-hours."]}}